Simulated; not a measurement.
{"formula": "Cs3HgCl5", "space_group": "Pnma", "property": "surface energy and band edges", "of": {"face": "(0 0 1)", "termination": "Cl, with Cl at 0.72 Å and 2 Cs at 1.70 Å beneath it as cut"}, "method": {"name": "r²SCAN+rVV10 on a slab, with HSE06 for the band edges that are marked so", "program": "dft", "known_error": "In our tests on ten faces, ionisation energies were on average 0.4 eV off in HSE06 and 0.8 in r²SCAN, and up to 1.1 and 1.7 too low (MgO), and seven faces' affinities 0.3 and 0.4 eV off on average, and up to 0.9 and 1.2; the surface energy is untested."}, "notes": ["The band edges are the crystal's own, and leave out the face's states in the gap.", "The cut isn't flat, but goes round some atoms.", "The cut breaks 17.0 Cs–Cl (3.44 to 3.97 Å) bonds per nm², for the two new faces together.", "The slab is bare and stoichiometric. A learned potential (PET-OMat) chose its cut and starting positions, from which r²SCAN+rVV10 relaxed it, with its middle held. A reconstruction may have been missed.", "The values leave out spin–orbit coupling.", "The remaining notes are on the crystal's structure and ground state.", "The gap of a halide in r²SCAN+rVV10 is typically 25 to 35% too narrow, by our tests."], "values": {"surface_energy_J_per_m2": 0.26, "ionisation_energy_eV": 7.12, "electron_affinity_eV": 3.78, "ionisation_energy_hse06_eV": 7.68, "electron_affinity_hse06_eV": 3.43, "gap_at_face_eV": 2.87, "filled_surface_states_above_valence_top_eV": 0.47, "tensile_surface_stress_averaged_over_directions_N_per_m": -0.1, "outer_atoms_move_out_from_slab_middle_A": {"Cl": -0.07}}, "structure": {"cell": {"a": 8.689, "b": 10.808, "c": 13.346}, "sites": [["Cs", "4c", 0.0844, 0.25, 0.0504], ["Cs", "8d", 0.0849, 0.0203, 0.3343], ["Hg", "4c", 0.2126, 0.25, 0.6174], ["Cl", "4c", 0.1122, 0.25, 0.7932], ["Cl", "4c", 0.3296, 0.25, 0.2609], ["Cl", "4c", 0.4644, 0.25, 0.9896], ["Cl", "8d", 0.1875, 0.5452, 0.0697]], "relaxed_in": "r²SCAN+rVV10", "starting_structure": "a calculated one from the Materials Project", "slab": {"atoms": 72, "thickness_A": 26.7, "surface_cell": {"a": 8.69, "b": 10.81, "gamma": 90.0}}}, "ground_state": {"method": "r²SCAN+rVV10", "program": "dft", "energy_above_hull_meV_per_atom": 8, "magnetic_order": "none"}, "notes_on_the_results": {"notes": ["Another cut of this face gives 0.24 J/m²."]}, "run_times": {"this_property": ["The learned potential PET-OMat, first guess at the structure, which DFT may not use (36 atoms): 16 s on 4 vCPUs (AMD EPYC).", "The learned potential PET-OMat, screening and relaxations of candidate slabs, 4 runs: from 64 s (at most 128 atoms, 1 face) to 13 min (at most 128 atoms, 13 faces) on 16 vCPUs, summing to 20 min.", "r²SCAN+rVV10 relaxation in a fixed cell, 10 runs (cell with vacuum): from 36 s to 2.5 min (both of those: 72 atoms, 4 k-points, 6 steps) on 16 vCPUs, summing to 13 min.", "r²SCAN+rVV10 single point, 17 runs: from 7 s (36 atoms, 18 k-points) to 2.9 min (108 atoms, 6 k-points, cell with vacuum) on 16 vCPUs, summing to 16 min.", "r²SCAN+rVV10 single point (36 atoms, 2 k-points, cell with vacuum): 51 s on 4 vCPUs (Intel Xeon).", "r²SCAN+rVV10 single point with band energies, 6 runs: from 11 s (36 atoms, 8 k-points, bands at 1 k-point) to 4.8 min (108 atoms, 6 k-points, bands at 14 k-points, cell with vacuum) on 16 vCPUs, summing to 14 min.", "HSE06 single point (36 atoms, 4 k-points): 23 s on 32 vCPUs (AMD EPYC).", "HSE06 single point, 5 runs (cell with vacuum): from 63 s (36 atoms, 2 k-points) to 3.6 min (72 atoms, 2 k-points) on 16 vCPUs, summing to 11 min.", "Together these used 20 vCPU-hours.", "These runs were for 5 cuts of its faces together."]}}